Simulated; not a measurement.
{"formula": "Sr2GeSe2S2", "space_group": "P2_1/m", "property": "spin–orbit splittings at the band edges", "method": {"name": "r²SCAN with spin–orbit coupling", "program": "dft", "known_error": "In our tests on 11 semiconductors with no atom heavier than tellurium, r²SCAN's split-off energies were typically 5% under the measured ones (in Carrier and Wei, arXiv:cond-mat/0403409), while its gaps are usually too narrow, and its spin splittings have had only one test against measurement (Sakano et al., arXiv:1205.3005)."}, "notes": ["The bands, and so the gap, were made self-consistent with spin–orbit coupling, with no atom moved.", "The crystal has an inversion, which with time reversal keeps every level twofold, so no band's spins are split.", "Coordinates of k are in the reciprocal axes of the conventional cell.", "The remaining notes are on the crystal's structure and ground state.", "The gap in r²SCAN+rVV10 is typically 20 to 30% too narrow, by our tests."], "values": {"r²SCAN_gap_without_the_coupling_eV": 2.04, "r²SCAN_gap_with_the_coupling_eV": 2.02, "valence_top_at": "Γ", "conduction_bottom_at": "zone-boundary point k = (0.5, 0, 0)", "valence_spin_splitting_meV": 0, "valence_spin_splitting_coefficient_α_eV_Å": 0, "conduction_spin_splitting_meV": 0, "conduction_spin_splitting_coefficient_α_eV_Å": 0}, "structure": {"cell": {"a": 6.89, "b": 6.706, "c": 8.326, "beta": 107.73}, "sites": [["Sr", "2e", 0.2238, 0.25, 0.0563], ["Sr", "2e", 0.238, 0.25, 0.558], ["Ge", "2e", 0.7744, 0.25, 0.196], ["Se", "2e", 0.5908, 0.25, 0.3908], ["Se", "2e", 0.5983, 0.25, 0.9079], ["S", "4f", 0.0096, 0.0029, 0.7471]], "relaxed_in": "r²SCAN+rVV10", "starting_structure": "a guess, made by putting other elements into another crystal's structure, and relaxing or resizing it with learned potentials"}, "ground_state": {"method": "r²SCAN+rVV10", "program": "dft", "energy_above_hull_meV_per_atom": 0, "magnetic_order": "none"}, "notes_on_the_results": {"notes": ["Without the coupling, neither edge is a threefold level that lies clear of the other bands, so no split-off energy is given."]}, "run_times": {"this_property": ["r²SCAN single point, 2 runs (14 atoms): 13 s (24 k-points) and 25 s (96 k-points) on 4 vCPUs (AMD EPYC).", "r²SCAN single point with band energies (14 atoms, 24 k-points, bands at 84 k-points): 16 s on 16 vCPUs (AMD EPYC).", "r²SCAN single point with band energies, 2 runs (14 atoms, 24 k-points): 12 s (bands at 10 k-points) and 16 s (bands at 20 k-points) on 4 vCPUs (AMD EPYC).", "r²SCAN+SOC single point with band energies (14 atoms, 24 k-points, with a search for the band edges over many further k-points): 18 s on 16 vCPUs (AMD EPYC).", "Together these used 13 vCPU-minutes."]}}